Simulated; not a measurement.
{"property": "adsorption energy", "adsorbate": "NH2", "adsorbate_name": "amino radical", "adsorbate_formula": "H2N", "surface": "bare anatase TiO₂(101)", "series": ["Adsorption of NHx on bare anatase TiO₂(101), changing the number of H", "Adsorption of the radicals CH3, NH2, OH and F on bare anatase TiO₂(101), changing the element", "Adsorption of NH2 on bare oxides, changing the oxide", "Adsorption of NH2 on bare TiO₂ and SrTiO₃, changing the form and face"], "definition": "The energy of the slab with one adsorbate, less those of the relaxed clean slab and the free adsorbate, so that a negative one means binding. It has no zero-point, thermal or spin–orbit term.", "method": "Plane-wave PAW DFT, with a dipole correction and Gaussian smearing of 0.01 eV, extrapolated to none. r²SCAN+rVV10 relaxed the slabs at a cutoff of 570 eV with the Γ point. rev-vdW-DF2, RPBE-D3, HSE06-D3 and ωB97M-V are self-consistent single points on those structures, at 510 eV (570 for ωB97M-V). D3 is the dftd3 library's, with zero damping for RPBE and Becke–Johnson damping for HSE06. The free adsorbate is in a box, at Γ. The DFT code's cutoffs are the middle of a smooth edge, and its single points have its search for lower electronic states. Its runs with the adsorbate are spin-polarised, with the total moment held. Another of this case's structures may have a partly filled band, so this one and the clean slab also had single points with a Γ-centred 3×3 mesh. Those move its energy in r²SCAN+rVV10 only by 0.01 eV (1% of the first value), and the first mesh's values are kept. The lowest few structures were ranked again on the denser mesh, which gives the other relaxed structures' energies.", "slab": "The slab was cut from the bulk crystal, with 4 corrugated layers, of which the lowest is held. Its back is bare and relaxed. Its cell has 96 O and 48 Ti, and one adsorbate on one side, which is 0.86 per nm².", "search": "The learned potential PET-MAD with D3 proposed poses from 80 starts and 24 further moves. DFT took a few steps in 10 trials, and went on to relax 4. The search was for the whole molecule, and didn't look for its reactions, whose products may lie much lower. Starts were put in contact, so a barrier may lie between the gas and a structure here.", "known_errors": "Against 25 measured energies of small molecules on bare MgO, TiO₂ and ZnO, r²SCAN+rVV10 passed our check. It missed them by 0.12 eV on average (20% of their mean), always binding too strongly, and changes between like cases by 0.08 eV (23%). The other methods' errors in the energies were 9% in rev-vdW-DF2, 17% in RPBE-D3, 24% in HSE06-D3 and 19% in ωB97M-V. None of those adsorbates was a radical or a reactive fragment, so this case counts as unchecked. In 76 adsorptions of molecules on silicon and, less often, its oxide and nitride, mostly weak ones, the mean differences from our values corrected to CCSD(T) were 8% (0.05 eV) for r²SCAN+rVV10, 10% for rev-vdW-DF2, 12% for ωB97M-V, 15% for RPBE-D3 and 17% for HSE06-D3. In 70 random cases, two searches that were at least as thorough as this one differed by over 0.05 eV in five (by up to 1.2 eV, or about 50%), and in a sixth only one of them found a minimum with the molecule whole. So a lower structure is missed in a few per cent or more. In 25 cases, 1.3 to 2 times the area moved the energy by 0.02 eV on average (1%), and 0.19 at most. In 27 cases on nine crystalline faces, a slab half as thick again moved it by 0.01 eV on average (1%) and 0.08 at most, but on rutile TiO₂(110) the thickness moved it by up to 0.3 eV (12%).", "adsorption_energy_eV": {"r²SCAN+rVV10": -1.12, "rev-vdW-DF2": -1.02, "RPBE-D3": -0.91, "HSE06-D3": -1.05, "ωB97M-V": -1.07}, "agreement": "The 5 functionals agree on the sign. They span 0.21 eV, or 19% of r²SCAN+rVV10's value.", "in_r²SCAN+rVV10": {"geometry": {"about": "A bond here is a distance within 0.4 Å of the sum of two covalent radii, or 0.3 Å with H.", "binding": "Its N is bonded to 1 Ti of the surface.", "bonds_to_the_surface": {"adsorbate N (which had bonds to 2 H) to surface Ti (which had bonds to 5 O)": {"ang": [2.23], "bond_index_ICOBI": [0.33]}}, "height_of_its_lowest_N_over_the_outermost_O_ang": 1.24, "its_most_changed_bonds_free_and_adsorbed_ang": {"N–H": [[1.026, 1.019], [1.026, 1.023]]}, "angles_free_and_adsorbed_deg": {"at its bonded N": [[102.8], [109.8]]}, "largest_move_in_the_slab_but_for_H_ang": {"Ti": 0.13}, "shortest_distance_to_its_periodic_images_ang": 8.85}, "parts_of_the_energy_eV": {"straining_the_slab": 0.17, "straining_the_adsorbate": 0.04, "joining_the_two_in_those_shapes": -1.33}, "rVV10's_term_within_the_whole_eV": -0.13, "bader_charges_e": {"net_on_the_adsorbate's_atoms": 0.05, "at_its_closest_bonds_before_and_after": {"adsorbate N (which had bonds to 2 H)": [-0.67, -0.79], "surface Ti (which had bonds to 5 O)": [2.29, 2.34]}}, "dipole_of_the_free_adsorbate_debye": 1.77, "shift_of_the_vacuum_level_on_adsorption_eV": -0.73, "moments_muB": {"free_adsorbate": 1.0, "clean_slab": 0.0, "slab_with_the_adsorbate": 1.0, "of_which_on_the_adsorbate_by_hirshfeld": 0.92}, "vibrations": {"about": "Harmonic and unscaled. The slab is fixed but for atoms bonded to the adsorbate (unless 6.5 or more times as heavy as their partner), so some modes are partly the slab's. The zero-point change is with all of it fixed. The adsorbed list has only modes with over 12% of their kinetic energy on the adsorbate. Modes against the surface are rough, and those under 100 cm⁻¹ aren't listed.", "free_per_cm": [3455, 3361, 1531], "adsorbed_per_cm": [3533, 3412, 1507, 570, 524, 417, 358, 274, 124], "change_of_zero_point_energy_on_adsorption_eV": 0.11}, "other_relaxed_structures": [{"binding": "Its N is bonded to 1 O and 1 Ti of the surface.", "closest_bonds": ["adsorbate N (which had bonds to 2 H) to surface Ti (which had bonds to 5 O), 2.12 Å", "adsorbate N (which had bonds to 2 H) to surface O (which had bonds to 2 Ti), 1.41 Å"], "energy_from_the_same_zero_eV": -0.26}], "structure": {"about": "In Å, from the slab's nearest atom, with z along the outward normal.", "cell_ang": [[11.325, 0.0, 0.0], [0.0, 10.247, 0.0], [0.0, 0.0, 30.0]], "adsorbate": ["N 0.00 -1.01 1.98", "H 0.03 -0.59 2.91", "H -0.03 -2.03 2.07"], "nearest_atoms_of_the_slab": ["Ti 0.00 0.00 0.00", "O -1.85 -3.48 0.72", "O 1.85 -3.48 0.72", "O -1.91 -0.48 0.06", "O 1.91 -0.48 0.07", "O 0.00 -1.92 -0.73", "O 0.00 1.65 0.79", "Ti -1.88 -2.31 -0.72", "Ti 1.88 -2.31 -0.71", "O 0.00 -5.60 0.09"]}}, "orbital_levels_from_the_vacuum_eV": {"about": "A thin slab's edges differ from a thick crystal's, and may be those of either face. An empty level within 1.2 eV of the vacuum is left out.", "r²SCAN+rVV10": {"clean_slab_over_the_whole_zone": {"highest_filled": -7.73, "lowest_empty": -4.96}, "free_adsorbate": {"highest_filled": -7.51, "lowest_empty": -3.56}, "clean_slab_on_the_mesh": {"highest_filled": -7.85, "lowest_empty": -4.96}, "with_the_adsorbate_on_the_mesh": {"highest_filled": -7.13, "lowest_empty": -4.94, "shares_of_those_on_the_adsorbate": [0.0, 0.83]}}, "HSE06": {"clean_slab_over_the_whole_zone": {"highest_filled": -8.46, "lowest_empty": -4.55}, "free_adsorbate": {"highest_filled": -8.4, "lowest_empty": -3.23}, "clean_slab_on_the_mesh": {"highest_filled": -8.58, "lowest_empty": -4.55}, "with_the_adsorbate_on_the_mesh": {"highest_filled": -7.83, "lowest_empty": -4.52, "shares_of_those_on_the_adsorbate": [0.0, 0.84]}}}, "runs_below": "They are those on the slab with its adsorbate, and any that ran out of memory. The references' had like inputs, and are left out with their warnings. The first steps were stopped after six on purpose, which the DFT code can call a failure.", "run_times": ["search for poses with the learned potential PET-MAD-S 1.6.0 and D3 (147 atoms): 1,044 s on 16 vCPUs (AMD EPYC).", "r²SCAN+rVV10 first steps from several poses in the DFT code, 3 runs (147 atoms): 387 to 1,103 s each on 8 vCPUs (AMD EPYC).", "r²SCAN+rVV10 relaxation, 4 runs (147 atoms): 196 to 607 s each on 8 vCPUs (AMD EPYC).", "r²SCAN+rVV10 forces at displaced structures, for vibrations, in the DFT code (147 atoms): 2,014 s on 8 vCPUs (AMD EPYC).", "r²SCAN+rVV10 single point, 2 runs (147 atoms): 206 to 413 s each on 8 vCPUs (AMD EPYC).", "rev-vdW-DF2 and RPBE single points (147 atoms): 295 s on 8 vCPUs (AMD EPYC).", "HSE06 single point (147 atoms): 25 s on one H200.", "ωB97M-V single point (147 atoms): 48 s on one H200.", "r²SCAN+rVV10 single point, 2 runs (147 atoms): 525 to 978 s each on 32 vCPUs (AMD EPYC 9755)."]}